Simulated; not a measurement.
{"title": "C₂H₄(g) → C₂H₄*, at the two atoms of the upper terrace's last dimer (bare Si and bare Si) on Si(001)-2×1 with rebonded SB steps", "sort": "addition to dangling bonds", "process": "epitaxy on Si from the vapour, or its doping, pretreatment or contamination", "equation": "C₂H₄(g) → C₂H₄*", "surface": "Si(001)-2×1 with rebonded SB steps: a strip of the top layer, three dimers long, that repeats every eight surface spacings. The steps cross its dimer rows, and the lower terrace's first atoms are bonded to their edges. It is clean. The site is the two atoms of the upper terrace's last dimer (Si and Si), which are bare. In the equation, * marks a group on the surface.", "molecules": ["ethylene"], "series": [{"series": "addition to dangling bonds, as the reaction changes (crystal: Si; face: (001)-2×1 with rebonded SB steps; cover of the other sites: none; at the two atoms of the upper terrace's last dimer (bare Si and bare Si))", "what_changes": "the reaction", "here": "C₂H₄(g) → C₂H₄*"}, {"series": "addition to dangling bonds, as the site changes (reaction: C₂H₄(g) → C₂H₄*; crystal: Si; face: (001)-2×1 with rebonded SB steps; cover of the other sites: none)", "what_changes": "the site", "here": "at the two atoms of the upper terrace's last dimer (bare Si and bare Si)"}, {"series": "addition to dangling bonds, as the cover of the other sites changes (reaction: C₂H₄(g) → C₂H₄*; crystal: Si; face: (001)-2×1 with rebonded SB steps; at the two atoms of the upper terrace's last dimer (bare Si and bare Si))", "what_changes": "the cover of the other sites", "here": "none"}], "method": {"slab": "The slab has 7 atomic layers, and was built at the bulk's r²SCAN+rVV10 lattice constants. Its lowest two layers are held, as is the underside's ending of H. The top's reconstruction and cover were chosen, and weren't tested against others. For this record DFT relaxed all but the 128 held atoms of the slab's 268 (Si₂₀₄H₆₄), in a periodic cell of 15.37 by 30.75 Å at 90° (4.73 nm²) that is 25 Å high.", "dft": "Plane-wave PAW DFT in our DFT code, with a cutoff of 510 eV (around which the plane waves fade out), the single k-point (0.25, 0.25), Gaussian smearing of 0.02 eV and a dipole correction. Each gas is one molecule in a box, at the same cutoff. Structures were converged on r²SCAN+rVV10's own forces, to 0.03 eV/Å unless a doubt says otherwise, by our optimiser, in which a learned potential only chooses the next point. Each energy is then a single point with a search for lower electronic states, magnetic ones included. The values in HSE06-D3(BJ), rev-vdW-DF2 and RPBE are such single points on r²SCAN+rVV10's structures, and not those methods' own minima or saddles. RPBE has no dispersion term, so can put a state that dispersion binds, as it does a large adsorbed molecule, far too high.", "search": "Paths were searched with the potential PET-MAD (PET-MAD-S 1.6, learned from r²SCAN without spin), with D3(BJ) added. From 1 choice of reacting atoms it relaxed 80 poses with the bonds half made, tried to climb from 4 of them to saddles, and drove the bonds from 10 other starts, and found 10 paths, repeats included. One of the lowest paths was then tried in DFT. A lower path, or another reaction altogether, may exist. Any barrier between the gas and the path's start wasn't searched for in DFT.", "zero_point_terms": "They are harmonic, from the vibrations of 13 atoms at and around the reacting bonds, with all the others held. Each is for r²SCAN+rVV10's own states, and needn't suit a method whose value is between others."}, "known_errors": ["This sort of step missed our check against measurements. Against the measured activation energy of acetylene's sticking on Si(001), with zero-point terms added and the lowest of our mechanisms, r²SCAN+rVV10 was 0.50 eV too low (311% of its size). On the same structures the error was 0.48 eV (302%) in HSE06-D3(BJ), 0.41 eV (255%) in rev-vdW-DF2, 0.01 eV (6%) in RPBE. An apparent activation energy of sticking is only a rough measure of the saddle's energy from the gas.", "In 94 random steps of this kind, a second search with two to four times the tries found a path more than 0.1 eV lower, or one with no barrier, in 6, where barriers averaged 1.0 eV. Six slower ones hadn't ended, and neither search can find a mechanism that wasn't among its routes.", "On our structures, mostly of non-metals, VASP's single points repeated 133 of r²SCAN+rVV10's barriers to 0.008 eV on average (1% of their mean size), and 159 reaction energies to 0.012 eV (1%). A finer k-mesh moved such values by under 0.01 eV on average (under 1%), and by 0.17 eV at most.", "Energies are electronic ones, extrapolated to no smearing, with no zero-point, thermal or entropy terms and no spin–orbit coupling. They hold for this slab and coverage, and the slab's size wasn't varied for this case."], "doubts": ["Some of these results are doubtful; see the notes after them."], "reacting_bonds": {"site_and_mechanism": "one C atom bonds to each site", "bonds_to_form": ["C269–Si3", "C270–Si4"]}, "outcome": "No barrier was found along this path. DFT followed it downhill to the reacted state. It starts 0.01 eV below the reactants apart, with the gas's nearest atom 3.3 Å from one of the surface's. That took a rough scan of the bonds' lengths out of a shallow minimum, which rose by no more than 0.02 eV. The gas can also stay whole, as the adsorbed complex, and the barrier from that is unknown.", "values": [{"quantity": "barrier from the path's start to its end", "definition": "No saddle was found, in r²SCAN+rVV10. The other methods didn't test that.", "eV": {"r²SCAN+rVV10": 0.0}}, {"quantity": "adsorption energy", "definition": "The energy of the adsorbed complex less that of the reactants apart. It's negative where the gas binds, before it reacts. Only places near the reacting sites were searched.", "eV": {"r²SCAN+rVV10": -0.63, "HSE06-D3(BJ)": -0.7, "rev-vdW-DF2": -0.56, "RPBE": -0.13}, "agreement": "The slab's 3 methods with dispersion agree on the sign, and span 0.14 eV, or 22% of r²SCAN+rVV10's value. RPBE, without dispersion, has the same sign as r²SCAN+rVV10.", "zero_point_term_to_add_eV": {"r²SCAN+rVV10": 0.06}}, {"quantity": "reaction energy", "definition": "The energy of the path's end less that of the reactants apart. It's negative where the step releases energy. The product is the minimum in which this path ends, and may not be the lowest.", "eV": {"r²SCAN+rVV10": -2.29, "HSE06-D3(BJ)": -2.36, "rev-vdW-DF2": -2.04, "RPBE": -1.64}, "agreement": "The slab's 3 methods with dispersion agree on the sign, and span 0.32 eV, or 14% of r²SCAN+rVV10's value. RPBE, without dispersion, has the same sign as r²SCAN+rVV10.", "zero_point_term_to_add_eV": {"r²SCAN+rVV10": 0.1}}], "notes": ["HSE06-D3(BJ)'s values are less sure, since the program warned of the surface before the step, the path's end and the adsorbed complex (dispersion reference change)."], "states": {"about": "All of these are r²SCAN+rVV10's, unless a key names another method. An atom's number is its place in the cell, and a bonded neighbour is any atom within about 1.3 times the sum of the covalent radii, which at a saddle can be a mere contact. Energies count from the surface before the step, with any arriving gas far away. Stiff vibrations are the harmonic ones above 1300 cm⁻¹, of the atoms around the reacting bonds alone. Bader's charges are left out where their basins were doubtful, and on a slab with covalent bonds between like atoms, where their signs can mislead. Löwdin's are on another scale, and are too positive by the electrons that their orbitals miss, as their mean shows. A slab's gap and edges are those of the whole thin slab at its k-points, surface states and underside included, so they aren't the material's own. Those points omit Γ, so they can overstate even the slab's gap, and serve only to compare states. Where a molecule has no bound empty level, its LUMO is a state of its box. The dipole is the whole cell's, and is positive where its positive end is on top.", "in_order": [{"state": "the surface before the step", "is": "a minimum", "bonded_neighbours_Å": {"Si3": "Si4 2.31, Si27 2.44, Si31 2.46", "Si4": "Si3 2.31, Si28 2.35, Si32 2.43, Si59 2.86"}, "loewdin_charges_e": {"Si3": -0.09, "Si4": 0.18, "mean of all atoms": 0.04}, "gap_eV": {"r²SCAN+rVV10": 0.39, "HSE06-D3(BJ)": 0.65}, "band_edges_from_the_vacuum_eV": {"r²SCAN+rVV10": {"highest_filled": -5.05, "lowest_empty": -4.66}, "HSE06-D3(BJ)": {"highest_filled": -5.15, "lowest_empty": -4.49}}, "dipole_e_Å": -0.39}, {"state": "the arriving gas", "is": "a molecule of C₂H₄", "stiff_vibrations_per_cm": [1384, 1472, 1683, 3119, 3139, 3196, 3226], "bonded_neighbours_Å": {"C269": "H271 1.08, H272 1.08, C270 1.32", "C270": "H274 1.08, H273 1.08, C269 1.32"}, "loewdin_charges_e": {"C269": -0.29, "C270": -0.29, "mean of all atoms": 0.04}, "homo_lumo_gap_eV": {"r²SCAN+rVV10": 6.24, "HSE06-D3(BJ)": 7.1}}, {"state": "the adsorbed complex", "is": "a minimum off the path, the lowest that was found with the gas whole, which may lie at another site", "energy_eV": -0.63, "lengths_Å": {"C269–Si4": 2.22, "C270–Si4": 2.25}, "stiff_vibrations_per_cm": [1449, 1541, 3122, 3125, 3214, 3236], "bonded_neighbours_Å": {"Si4": "C269 2.22, C270 2.25, Si3 2.42, Si28 2.47, Si32 2.48", "C269": "H272 1.08, H271 1.08, C270 1.38, Si4 2.22", "C270": "H274 1.08, H273 1.08, C269 1.38, Si4 2.25"}, "loewdin_charges_e": {"Si4": 0.29, "C269": -0.29, "C270": -0.25, "mean of all atoms": 0.04}, "gap_eV": {"r²SCAN+rVV10": 0.4, "HSE06-D3(BJ)": 0.68}, "dipole_e_Å": 0.0, "other_bonds_since_the_reactants": "Si4–C269 formed"}, {"state": "the path's start", "is": "no minimum, but the point from which DFT's free relaxation began, as the potential's search placed it", "energy_eV": -0.01, "lengths_Å": {"C269–Si3": 3.29, "C270–Si4": 3.8}}, {"state": "the path's end", "is": "a minimum", "energy_eV": -2.29, "lengths_Å": {"C269–Si3": 1.93, "C270–Si4": 1.94}, "stiff_vibrations_per_cm": [1422, 1431, 3039, 3049, 3087, 3107], "bonded_neighbours_Å": {"Si3": "C269 1.93, Si4 2.37, Si27 2.43, Si31 2.45", "Si4": "C270 1.94, Si3 2.37, Si28 2.42, Si32 2.43", "C269": "H272 1.09, H271 1.09, C270 1.56, Si3 1.93", "C270": "H274 1.09, H273 1.09, C269 1.56, Si4 1.94"}, "loewdin_charges_e": {"Si3": 0.31, "Si4": 0.31, "C269": -0.51, "C270": -0.51, "mean of all atoms": 0.04}, "gap_eV": {"r²SCAN+rVV10": 0.4, "HSE06-D3(BJ)": 0.68}, "dipole_e_Å": -0.06}]}, "structures": {"about": "Positions in Å of the reacting groups and the atoms that hold them, with the vacuum along +z. The slab is periodic in its plane, so two bonded atoms may be printed a cell apart. The minima and saddles are r²SCAN+rVV10's.", "the path's start": "Si3 8.32 15.03 14.90; Si4 10.56 14.95 14.36; Si27 7.70 13.12 13.54; Si28 11.49 12.92 13.62; Si31 7.78 17.13 13.79; Si32 11.42 17.13 13.79; Si59 9.61 13.40 12.21; C269 9.01 14.42 18.05; C270 10.33 14.27 18.09; H271 8.54 15.38 18.20; H272 8.35 13.58 17.87; H273 10.99 15.12 18.25; H274 10.80 13.31 17.93", "the path's end": "Si3 8.43 15.04 14.87; Si4 10.80 14.98 14.85; Si27 7.72 13.12 13.55; Si28 11.47 13.02 13.60; Si31 7.77 17.15 13.82; Si32 11.45 17.09 13.83; Si59 9.63 13.38 12.19; C269 8.84 15.07 16.75; C270 10.40 15.01 16.74; H271 8.47 16.00 17.21; H272 8.39 14.24 17.29; H273 10.84 15.88 17.24; H274 10.78 14.12 17.23"}, "notes_on_the_results": {"doubts": ["Each slab's structure was made without spin, and wasn't made again where a single point found a lower state, to keep the steps buckled. "]}, "run_times": ["relaxations with the learned potential PET-MAD and D3(BJ) (268 atoms): 100 s on 8 vCPUs (AMD EPYC).", "r²SCAN+rVV10 relaxation in our DFT code, with the learned potential PET-MAD choosing the steps, 4 runs (268 to 274 atoms): 208 to 1,560 s each on 16 vCPUs (AMD EPYC, Intel Xeon).", "a run of our DFT code that needed more memory, 8 runs (268 to 274 atoms): 148 to 560 s each on 16 vCPUs (AMD EPYC, Intel Xeon).", "r²SCAN+rVV10 single point in our DFT code, with a search for lower electronic states, 6 runs (268 to 274 atoms): 359 to 1,927 s each on 32 vCPUs (AMD EPYC, AMD EPYC 9755).", "search for the step's paths with the learned potential PET-MAD and D3(BJ) (274 atoms): 2,517 s on 16 vCPUs (Intel Xeon).", "r²SCAN+rVV10 relaxation of a molecule in our DFT code, with the learned potential PET-MAD choosing the steps (6 atoms): 15 s on 8 vCPUs (AMD EPYC).", "r²SCAN+rVV10 single point of a molecule in our DFT code, with a search for lower electronic states (6 atoms): 28 s on 8 vCPUs (AMD EPYC).", "r²SCAN+rVV10 search for saddles and their ends in our DFT code, with the learned potential PET-MAD choosing the steps (274 atoms): 3,260 s on 16 vCPUs (Intel Xeon).", "rev-vdW-DF2 single point of a molecule in our DFT code, with a search for lower electronic states (6 atoms): 9 s on 8 vCPUs (AMD EPYC).", "RPBE single point of a molecule in our DFT code, with a search for lower electronic states (6 atoms): 5 s on 8 vCPUs (AMD EPYC).", "HSE06-D3(BJ) single point of a molecule in our DFT code, with a search for lower electronic states (6 atoms): 13 s on 8 vCPUs (AMD EPYC).", "rev-vdW-DF2 single point in our DFT code, with a search for lower electronic states (268 atoms): 178 s on 32 vCPUs (AMD EPYC).", "RPBE single point in our DFT code, with a search for lower electronic states (268 atoms): 358 s on 16 vCPUs (AMD EPYC).", "HSE06-D3(BJ) single point in our DFT code, with a search for lower electronic states (268 atoms): 55 s on one H200.", "rev-vdW-DF2 single points on 2 structures in our DFT code, with a search for lower electronic states (274 atoms): 654 s on 32 vCPUs (AMD EPYC).", "RPBE single points on 2 structures in our DFT code, with a search for lower electronic states (274 atoms): 1,741 s on 16 vCPUs (Intel Xeon).", "HSE06-D3(BJ) single points on 2 structures in our DFT code, with a search for lower electronic states (274 atoms): 158 s on one H100.", "r²SCAN+rVV10 force constants by finite differences in our DFT code, 3 runs (268 to 274 atoms): 1,745 to 3,186 s each on 16 vCPUs (AMD EPYC).", "r²SCAN+rVV10 force constants by finite differences in our DFT code (6 atoms): 66 s on 8 vCPUs (AMD EPYC)."]}